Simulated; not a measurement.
{"step": "CH3CH(CH3)OH* → CH3CH(CH3)O* + H*", "covered_by": "(MeCp)*, 3 in the cell, or 1.9 a nm²", "abbreviations": {"MeCp": "methylcyclopentadienyl, C6H7"}, "face": "Ir(111)", "about": "Part of a network of reactions for the thermal atomic layer deposition of Ir on itself. The slab was cut from the crystal at rev-vdW-DF2's lattice (a = 3.859 Å), and is 11.1 Å thick, with its lowest 67% of atoms held. In rev-vdW-DF2's tests of this slab with Cl, CO and an adatom, a finer k-mesh than the energies' moved an energy of adsorption by up to 0.02 eV (1.0%), a wider cell (where the site was the same) by 0.05 eV (2.3%), and more held layers by 0.06 eV (2.9%), where the percentages are of those energies' mean size.", "method": "Plane-wave PAW DFT in our DFT code. rev-vdW-DF2 made the structures and vibrations, from starts that learned potentials proposed, and r²SCAN+rVV10, optB88-vdW and RPBE are single points on those structures. optB88-vdW is close kin to rev-vdW-DF2, so their agreement shows little. RPBE has no dispersion, so it binds large fragments too weakly, to the slab and to each other. A star marks what is adsorbed. Energies are electronic, with no zero-point energy unless they say so. PET-MAD ran with D3 dispersion. The slab is Ir150, with its lowest 100 atoms held, in a cell of 1.61 nm² by 30 Å, with a dipole correction. Its k-mesh is 2×2 shifted for structures and 3×3 shifted for energies, which are extrapolated from a Gaussian smearing of 0.2 eV. Each energy had a search for lower electronic states. rev-vdW-DF2's also tested for a magnet, and the other methods have spin only where it found one. In a bond or a structure the slab's atoms are marked (s) and the layer's (l), and z is from the slab's highest atom under the layer alone. Atoms count as bonded within 1.22 times the sum of their covalent radii plus 0.1 Å, and hollows of different stacking aren't told apart. Wavenumbers are with the slab held still, so by the reduced mass the stretch of a bond to one of its atoms is too low, by up to about half where that atom is much the lighter. The layer is held still too, so the stretch of a heavy atom's bond to one of its light atoms can be several times too low. The layer's copies are spectators, and whatever the equation names is added to them. Every structure has that same count, which stay whole on the slab but are arranged anew, and its energy is taken against the layer alone, as its own search arranged it, which needn't be the lowest way. What is added can squeeze the spectators into the rest of a small cell, which can cost more than on a wide face at this coverage. Only a metal atom that is added, bare or in a complex, may bond to spectators, and not if one of its ligands is their like. Any other bond to one counts as another species, and so as another step. Whether such a layer would form, or last at a process's temperature, isn't tested here. Each reactant and product is at its lowest found, in a cell of its own with the whole layer.", "the_layer_alone_in_rev-vdW-DF2": {"copies_by_their_bonds": {"C to 1 Ir (×5)": 3}}, "search": "The learned potential PET-MAD began 18 scans and 40 guesses with the bonds half made, tried tops in 64 further arrangements of the spectators, and refined the lowest. DFT tried 3 of its lowest paths, and a lower one may exist. Moves between sites, of the spectators too, are taken to be faster than the step.", "known_errors": ["Against 15 barriers of small molecules on Ru, Rh, Ir and NiAl, derived from measurements (three are those of functionals that match molecular beams, one of them RPBE), the mean absolute error was 0.41 eV (46% of the mean size) in rev-vdW-DF2, 0.50 (55%) in r²SCAN+rVV10, 0.35 (39%) in optB88-vdW and 0.16 (18%) in RPBE. On average rev-vdW-DF2 put the 7 from the gas 0.56 eV (77%) too low, the 5 splittings on the surface 0.29 eV (31%) too low and the 3 recombinations 0.28 eV (22%) too high. In rev-vdW-DF2, 29 differences between them of over 0.2 eV (0.87 on average) were 58% off, and 86% had the right sign. So rev-vdW-DF2 missed our pass mark (0.2 eV and 25%, with differences under 50% off and 85% right in sign). RPBE met it. Trends between faces are barely tested. No measured case had a halogen, a precursor or a large ligand, or was on Mo or a silicide.", "That check is of clean faces. Among spectators only two values were checked, water's binding among O on Ru and CO's barrier to burning among O on Rh (with 0.44 of a layer, against the measured 0.5), and the mean absolute error was 0.18 eV (20% of the mean size) in rev-vdW-DF2, 0.33 (37%) in r²SCAN+rVV10, 0.18 (21%) in optB88-vdW and 0.27 (30%) in RPBE. These are too few for a pass.", "A lower arrangement may exist. A fragment that is no step's reactant has seldom had such a start.", "Of 161 random states and tops on covered faces, a search twice as long from another seed found one lower by over 0.1 eV for 29 (18%), by 1.12 eV at most, and only a higher one for 25. It found one for 1 of the 2 that had none.", "In 14 random cases with no spin in the narrower cells, VASP's r²SCAN+rVV10 gave the saddles' heights over their two ends within 0.008 eV of this program's on average (1.0% of their mean size), and 0.04 eV at worst."], "outcome": "The top is a saddle that was converged on DFT's forces, with a negative curvature along its mode. DFT relaxations from its two sides gave the structures before and after it. Those could stop at 0.05 eV/Å, so either may be a shelf and no true minimum.", "top_above_the_reactants_eV": {"covered": {"rev-vdW-DF2": 0.58, "r²SCAN+rVV10": 0.55, "optB88-vdW": 0.62, "RPBE": 1.01, "range": "0.46 eV, 67% of their mean size (0.07 eV without RPBE)"}, "clean": {"rev-vdW-DF2": 0.71, "r²SCAN+rVV10": 0.75, "optB88-vdW": 0.75, "RPBE": 0.9}}, "top_above_the_free_molecule_eV": {"covered": {"rev-vdW-DF2": -0.05, "r²SCAN+rVV10": -0.21, "optB88-vdW": -0.14, "RPBE": 1.23, "range": "1.44 eV, 353% of their mean size (0.16 eV without RPBE)", "signs": "differ, but only by RPBE's"}, "clean": {"rev-vdW-DF2": -0.16, "r²SCAN+rVV10": -0.34, "optB88-vdW": -0.16, "RPBE": 0.93}}, "rise_of_the_top_from_the_clean_face_eV": {"rev-vdW-DF2": 0.1, "r²SCAN+rVV10": 0.13, "optB88-vdW": 0.02, "RPBE": 0.3, "range": "0.28 eV, 204% of their mean size (0.11 eV without RPBE)", "signs": "too near zero to tell"}, "rates": {"about": "By transition-state theory, at kT/h over the highest in free energy of the top and the two sides, with no tunnelling, diffusion or count of equivalent paths. Where two fragments meet, a constant is per site, and is to be multiplied by both coverages. The adsorbate's atoms vibrate harmonically on a rigid slab, with imaginary modes and those under 50 cm⁻¹ raised to that, which understates the entropy of what is loosely bound. They leave out the layer's own vibrations and the entropy of its arrangements. The products apart have no energy here, so no rise to them is counted.", "°C": [200, 300, 400], "forward": {"rev-vdW-DF2_zero_point_change_to_the_top_eV": -0.18, "rev-vdW-DF2_prefactor_over_the_top_at_300_°C_per_s": "4.2e+11", "log10_rate_constant_per_s": {"rev-vdW-DF2": [7.3, 8.1, 8.6], "r²SCAN+rVV10": [7.7, 8.4, 8.9], "optB88-vdW": [6.9, 7.7, 8.3], "RPBE": [2.7, 4.3, 5.4], "range": [5.0, 4.1, 3.5], "range_without_RPBE": [0.8, 0.7, 0.6]}}, "from_the_gas": {"about": "Of an ideal gas that is trapped at every collision, and then either leaves or takes this step, on 15 sites a nm². It assumes a free way to where the path begins, which may be a ready hole in the layer, so the real chance may be orders of magnitude lower.", "collisions_per_site_and_s_at_10_Pa": [10000.0, 9500.0, 8700.0], "log10_chance_per_collision_if_the_way_in_is_free": {"rev-vdW-DF2": [-2.8, -3.0, -3.2], "r²SCAN+rVV10": [-1.2, -1.7, -2.0], "optB88-vdW": [-1.8, -2.2, -2.5], "RPBE": [-16.4, -14.3, -12.7], "range": [15.2, 12.6, 10.7], "range_without_RPBE": [1.6, 1.3, 1.2]}}}, "in_rev-vdW-DF2": {"apart": {"CH3CH(CH3)OH*": "no bond to the slab", "H*": "H to 1 Ir"}, "along_the_path": {"before": {"eV_against_the_top_on_the_structures_mesh": -0.5, "parting_O11–H12_Å": 0.99, "bonded": "no bond to the slab"}, "top": {"eV_against_the_top_on_the_structures_mesh": 0.0, "parting_O11–H12_Å": 1.43, "bonded": "O to 1 Ir; H to 1 Ir"}, "after": {"eV_against_the_top_on_the_structures_mesh": -0.48, "parting_O11–H12_Å": 2.78, "bonded": "O to 1 Ir; H to 1 Ir"}}, "at_the_top": {"bonds_to_the_slab_Å": {"O11–Ir(s)": [2.15], "H12–Ir(s)": [1.75]}, "own_bonds_Å": {"C1–C5": 1.52, "C5–C7": 1.52, "C5–O11": 1.43}, "bader_charge_e": -0.25, "bader_charges_e": {"C1": 0.02, "C5": 0.5, "C7": 0.01, "O11": -0.95}, "work_function_eV": {"the_layer_alone": 4.01, "with_it": 3.91}, "wavenumbers_cm-1": "900i 68 80 97 172 208 224 249 288 386 448 531 716 817 894 913 918 1093 1110 1139 1162 1284 1313 1333 1350 1420 1425 1432 1446 2753 2910 2932 2978 2991 3002 3005", "to_the_nearest_spectators_Å": ["H6–H(l) 1.92", "O11–H(l) 2.46", "H2–H(l) 2.67"], "structure_Å": "C1 0.00 0.00 4.00; H2 -0.61 -0.82 3.58; H3 0.71 -0.43 4.72; H4 -0.66 0.70 4.53; C5 0.74 0.72 2.87; H6 1.37 -0.03 2.33; C7 1.60 1.87 3.37; H8 2.08 2.38 2.52; H9 2.38 1.51 4.06; H10 0.97 2.60 3.91; O11 -0.23 1.21 1.95; H12 -0.84 0.08 1.33; Ir(s) 0.24 1.55 -0.11; Ir(s) -1.16 -0.80 -0.14; H(l) 3.27 -0.20 2.51; H(l) -2.62 1.53 2.46; H(l) -1.02 -3.15 2.37"}}, "notes": ["CH3CH(CH3)OH* is bound differently on the clean face (O to 1 Ir), so the two faces' values are of unlike states.", "Some of the clean face's values are from a cell of another width.", "In RPBE the reactant lies above the free molecule at this structure, so barriers and rates from that state mean little there."], "doubts": ["The barrier to getting through the layer from the gas has no estimate here, and may be what limits this step."], "run_times": ["a search for a fragment's layers with the learned potential PET-MAD (241 atoms): 2,875 s on 16 vCPUs (AMD EPYC).", "anneals by molecular dynamics, and relaxations with a learned potential, and not DFT (189 atoms): 151 s on one shared H100.", "relaxations with a learned potential, and not DFT (189 atoms): 2 s on one shared H100.", "rev-vdW-DF2 relaxation of a slab in our DFT code, 4 runs (189 atoms): 233 to 504 s each on 16 vCPUs (AMD EPYC).", "a run of our DFT code that needed more memory (189 atoms): 253 s on 16 vCPUs (AMD EPYC).", "rev-vdW-DF2 single point on a slab in our DFT code, with a search for lower electronic states, 2 runs (189 to 201 atoms): 839 to 1,101 s each on 32 vCPUs (AMD EPYC, Intel Xeon).", "a search for a fragment's poses with the learned potential PET-MAD (162 atoms): 1,286 s on 16 vCPUs (Intel Xeon).", "a search for a step's saddles with the learned potential PET-MAD, 2 runs (162 to 201 atoms): 855 to 1,615 s each on 16 vCPUs (AMD EPYC).", "a search for a fragment's poses among spectators with the learned potential PET-MAD (201 atoms): 773 s on 16 vCPUs (AMD EPYC).", "rev-vdW-DF2 search for a saddle and its ends in our DFT code, with the learned potential PET-MAD choosing the steps (201 atoms): 2,196 s on 16 vCPUs (AMD EPYC).", "r²SCAN+rVV10 single point on a slab in our DFT code, with a search for lower electronic states (189 atoms): 682 s on 16 vCPUs (AMD EPYC).", "optB88-vdW single point on a slab in our DFT code, with a search for lower electronic states (189 atoms): 251 s on 16 vCPUs (AMD EPYC).", "RPBE single point on a slab in our DFT code, with a search for lower electronic states (189 atoms): 181 s on 16 vCPUs (AMD EPYC).", "rev-vdW-DF2 single point on a slab in our DFT code, with a search for lower electronic states (189 atoms): 160 s on 16 vCPUs (AMD EPYC).", "r²SCAN+rVV10 single point on a slab in our DFT code, with a search for lower electronic states (201 atoms): 516 s on 32 vCPUs (Intel Xeon).", "optB88-vdW single point on a slab in our DFT code, with a search for lower electronic states (201 atoms): 431 s on 32 vCPUs (Intel Xeon).", "RPBE single point on a slab in our DFT code, with a search for lower electronic states (201 atoms): 143 s on 32 vCPUs (Intel Xeon).", "rev-vdW-DF2 force constants of an adsorbate by finite differences in our DFT code, 2 runs (201 atoms): 2,430 to 3,201 s each on 16 vCPUs (AMD EPYC, Intel Xeon)."]}